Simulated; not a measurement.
{"formula": "BaWF6", "space_group": "C2/m", "property": "band gap", "method": {"name": "HSE06, without phonons or spin–orbit coupling", "program": "dft", "known_error": "In our one test on a magnet of a 4d or 5d metal HSE06's gap was about 2 eV wider than the measured one, and in 44 magnetic insulators of 3d metals it missed by 0.7 eV on average."}, "notes": ["The least direct gap is taken within one spin.", "Spin–orbit coupling, which is left out, may change this gap.", "An atomic sphere holds only a third to three quarters of a 4d or 5d ion's spin.", "Coordinates of k are in the reciprocal axes of the conventional cell.", "The remaining notes are on the crystal's structure and ground state.", "The gap in r²SCAN+U may be too narrow, but a U on Mo or W can also open a gap in a crystal that is really a metal.", "The magnetic orders were compared without spin–orbit coupling, which is strong on W, and can change which is lowest.", "r²SCAN+U can choose the wrong magnetic order, or give one to a crystal that really has none."], "caution": "The crystal's structure or ground state is in some doubt; see the notes after the results.", "structure": {"cell": {"a": 7.445, "b": 7.945, "c": 4.639, "beta": 114.5}, "sites": [["Ba", "2a", 0, 0, 0], ["W", "2b", 0, 0.5, 0], ["F", "4i", 0.2211, 0, 0.6411], ["F", "8j", 0.0964, 0.3255, 0.8072]], "relaxed_in": "r²SCAN+U (U = 3 eV on W)", "starting_structure": "a calculated one from the Alexandria database"}, "values": {"band_gap_eV": 2.16, "gap_type": "indirect, but nearly direct", "valence_top_at": "zone-boundary point k = (0, 1, 0)", "conduction_bottom_at": "zone-boundary point k = (0, 0, 0.5)", "least_direct_gap_eV": 2.18, "least_direct_gap_at": "zone-boundary point k = (0, 1, 0)", "band_gap_with_spin_orbit_eV": null, "sizes_of_the_largest_moments_within_atomic_spheres_μB": {"W": 0.91}}, "ground_state": {"method": "r²SCAN+U", "program": "dft", "energy_above_hull_meV_per_atom": 68, "band_gap_eV": 2.33, "band_gap_with_spin_orbit_eV": 2.34, "magnetic_order": "ferromagnetic", "kind_of_order_is_decided_in_this_method": false}, "notes_on_the_results": {"notes": ["Both edges belong to the majority spin.", "HSE06 with spin–orbit coupling isn't set up here for magnets. The change that the coupling makes in r²SCAN+U would leave a gap of 2.17 eV, but what it does to this partly filled shell there needn't hold in HSE06.", "The remaining notes are on the crystal's structure and ground state.", "The crystal lies 68 meV per atom above another structure of this formula, one built by analogy with a form of BaCrF₆, in space group C2/m too but with its atoms arranged differently.", "The magnetic order is undecided, since the lowest states are too close to rank with confidence.", "The gap depends on the order: in r²SCAN+U and on the same k-points, another state, with opposed spins and no net moment, has a gap that is 0.09 eV wider."]}, "run_times": {"this_property": ["HSE06 single point with band energies, 2 runs (8 atoms, 75 k-points, bands at 6 k-points, spin-polarised): 26 to 45 s each on 16 vCPUs (AMD EPYC).", "PBEsol+U single point, 2 runs (8 atoms, 24 k-points, spin-polarised): 5 s each on 4 vCPUs (AMD EPYC).", "PBEsol+U search for the lowest filling of the orbitals (8 atoms, 24 k-points, spin-polarised, light settings): 26 s on 4 vCPUs (AMD EPYC).", "Together these used 21 vCPU-minutes."]}}